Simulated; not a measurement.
{"material": "Hf2PbC", "structure_type": "space group P6_3/mmc", "space_group": "P6_3/mmc (194)", "method": "Plane-wave PAW DFT, on a perfect, fully ordered crystal. r²SCAN, PBEsol and RPBE each relaxed it at 0 K within its space group, and searched its primitive cell for a lower electronic or magnetic state. Each keeps its own lattice. The main method is r²SCAN, whose lattice and moments any further method takes, with no such search. Spin–orbit coupling is left out unless it's named. The linearised Boltzmann equation was solved with harmonic phonons and their couplings from density-functional perturbation theory. It leaves out thermal expansion, anharmonicity, defects, and scattering by other electrons or by spins. A mean resistivity is that of the mean conductivity. A mean free path is the Fermi surface's ρλ over the resistivity, unless it's weighted by the current.", "lab_check": "This method missed its lab check. At room temperature the main method differed from the measured phonon-limited resistivities of 10 compounds by a factor of 1.6 on average (7 too low). Studies of one compound can differ by 70%. It differed from 16 less certain values, most of which include defects' resistance, by a factor of 1.9 on average (15 too low).", "conventional_cell_by_method": {"r²SCAN": {"a_A": 3.3694, "c_A": 14.5984}, "PBEsol": {"a_A": 3.3389, "c_A": 14.5515}, "RPBE": {"a_A": 3.4029, "c_A": 14.8657}}, "primitive_cell_in_r²SCAN": {"vectors_A": [[3.3694, 0.0, 0.0], [-1.6847, 2.918, 0.0], [0.0, 0.0, 14.5984]], "fractional_sites": [["Hf", 0.3333, 0.6667, 0.5818], ["Hf", 0.6667, 0.3333, 0.0818], ["Hf", 0.6667, 0.3333, 0.4182], ["Hf", 0.3333, 0.6667, 0.9182], ["Pb", 0.3333, 0.6667, 0.25], ["Pb", 0.6667, 0.3333, 0.75], ["C", 0.0, 0.0, 0.0], ["C", 0.0, 0.0, 0.5]]}, "by_method": {"r²SCAN": {"resistivity_uohm_cm": {"295 K": {"along a": 12.4, "along c": 51.4, "mean": 16.6}, "373 K": {"along a": 16.1, "along c": 66.6, "mean": 21.6}, "673 K": {"along a": 29.6, "along c": 121.0, "mean": 39.6}}, "at_295_K": {"mean_free_path_nm": {"along a": 8.01, "along c": 7.42}, "current_weighted_mean_free_path_nm": {"along a": 8.49, "along c": 8.04}}, "on_the_0_K_Fermi_surface": {"electron_phonon_coupling": 0.417, "transport_coupling": {"along a": 0.448, "along c": 0.429}, "log_mean_phonon_meV": 15.6, "squared_plasma_energy_eV2": {"along a": 38.3, "along c": 8.84}}}, "PBEsol": {"resistivity_uohm_cm": {"295 K": {"along a": 11.7, "along c": 43.0, "mean": 15.4}, "373 K": {"along a": 15.2, "along c": 55.9, "mean": 20.1}, "673 K": {"along a": 28.3, "along c": 103.0, "mean": 37.3}}, "at_295_K": {"mean_free_path_nm": {"along a": 8.71, "along c": 8.03}, "current_weighted_mean_free_path_nm": {"along a": 9.31, "along c": 8.71}}, "on_the_0_K_Fermi_surface": {"electron_phonon_coupling": 0.362, "transport_coupling": {"along a": 0.386, "along c": 0.373}, "log_mean_phonon_meV": 15.9, "squared_plasma_energy_eV2": {"along a": 35.3, "along c": 9.19}}}, "RPBE": {"resistivity_uohm_cm": {"295 K": {"along a": 12.6, "along c": 59.6, "mean": 17.1}, "373 K": {"along a": 16.2, "along c": 76.7, "mean": 22.0}, "673 K": {"along a": 29.7, "along c": 136.0, "mean": 40.2}}, "at_295_K": {"mean_free_path_nm": {"along a": 7.98, "along c": 7.52}, "current_weighted_mean_free_path_nm": {"along a": 8.41, "along c": 8.1}}, "on_the_0_K_Fermi_surface": {"electron_phonon_coupling": 0.389, "transport_coupling": {"along a": 0.412, "along c": 0.403}, "log_mean_phonon_meV": 14.8, "squared_plasma_energy_eV2": {"along a": 34.9, "along c": 7.11}}}, "r²SCAN with spin–orbit coupling": {"resistivity_uohm_cm": {"295 K": {"along a": 14.0, "along c": 100.0, "mean": 19.6}, "373 K": {"along a": 18.1, "along c": 127.0, "mean": 25.4}, "673 K": {"along a": 33.4, "along c": 216.0, "mean": 46.6}}, "at_295_K": {"mean_free_path_nm": {"along a": 7.38, "along c": 5.86}, "current_weighted_mean_free_path_nm": {"along a": 7.85, "along c": 6.48}}, "on_the_0_K_Fermi_surface": {"electron_phonon_coupling": 0.42, "transport_coupling": {"along a": 0.449, "along c": 0.457}, "log_mean_phonon_meV": 15.2, "squared_plasma_energy_eV2": {"along a": 34.4, "along c": 4.59}}}}, "mean_resistivity_at_295_K": {"range_across_methods_as_percent_of_their_mean": 24.0, "over_copper's_in_the_same_functional": {"r²SCAN": 10.0, "PBEsol": 9.52, "RPBE": 9.17, "r²SCAN with spin–orbit coupling": 11.8}}, "convergence_in_r²SCAN_at_295_K": {"meshes": {"electrons": [20, 20, 4], "phonons": [5, 5, 1], "scattering": [20, 20, 8]}, "compared_with": "only a scattering mesh of half the divisions", "largest_change_of_the_resistivity_along_an_axis_percent": -0.5}, "run_times": ["r²SCAN relaxation of the crystal, with a search for lower electronic states, in the DFT code (8 atoms): 55 s on 32 vCPUs (AMD EPYC).", "PBEsol relaxation of the crystal, with a search for lower electronic states, in the DFT code (8 atoms): 36 s on 32 vCPUs (AMD EPYC).", "RPBE relaxation of the crystal, with a search for lower electronic states, in the DFT code (8 atoms): 52 s on 32 vCPUs (AMD EPYC).", "r²SCAN phonons and phonon-limited resistivity, in the DFT code (8 atoms): 2,564 s on 32 vCPUs (Intel Xeon).", "PBEsol phonons and phonon-limited resistivity, in the DFT code, 2 runs (8 atoms): 89 to 147 s each on one H100.", "RPBE phonons and phonon-limited resistivity, in the DFT code, 2 runs (8 atoms): 98 to 111 s each on one H100.", "r²SCAN with spin–orbit coupling phonons and phonon-limited resistivity, in the DFT code (8 atoms): 494 s on one H100.", "r²SCAN phonons and phonon-limited resistivity, in the DFT code (8 atoms): 104 s on one H100.", "r²SCAN with spin–orbit coupling phonons and phonon-limited resistivity, in the DFT code (8 atoms): 11,135 s on 32 vCPUs (AMD EPYC)."]}